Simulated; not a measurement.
{"formula": "MgSiP2", "space_group": "Pna2_1", "property": "electronic permittivity and Born charges", "method": {"name": "HSE06 perturbation theory, with the ions held, on the structure from r²SCAN", "program": "dft", "known_error": "In our tests of HSE06 on 19 crystals without moments, the electronic permittivity was typically 2% from the measured one, and at worst 35% too low."}, "notes": ["The indices and the reflectance, at normal incidence, hold well below the gap and above the vibrations, and the polarisability is by Clausius and Mossotti's relation. A single permittivity is a mean over directions, and the single index and the reflectance follow from the mean electronic permittivity. The principal indices are listed lowest first, and the birefringence is their spread.", "Tensors have x along a and y in the plane of a and b, and a Born tensor is that of the atom at its site's listed position, with a row for each direction of the field. An element's sites are numbered in the structure's order.", "The structure's stability wasn't tested in HSE06.", "The remaining notes are on the crystal's structure and ground state.", "The gap in r²SCAN is typically 20 to 30% too narrow, by our tests."], "structure": {"cell": {"a": 6.574, "b": 8.04, "c": 6.349}, "sites": [["Mg", "4a", 0.0881, 0.1205, 0], ["Si", "4a", 0.0694, 0.626, 0.0038], ["P", "4a", 0.0524, 0.6072, 0.3593], ["P", "4a", 0.1029, 0.1458, 0.3997]], "relaxed_in": "r²SCAN", "starting_structure": "a calculated one from the Alexandria database"}, "values": {"electronic_permittivity": 7.41, "refractive_index": 2.72, "principal_refractive_indices": [2.69, 2.735, 2.743], "birefringence": 0.053, "reflectance_below_the_gap": 0.214, "electronic_polarisability_Å3_per_formula_unit": 13.6, "electronic_permittivity_tensor": [[7.48, 0, 0], [0, 7.24, 0], [0, 0, 7.53]], "born_charges_e": [{"site": "Mg", "mean": 1.92, "tensor": [[1.78, 0.23, 0.02], [0, 1.99, 0.12], [-0.11, -0.1, 2.0]]}, {"site": "Si", "mean": 2.31, "tensor": [[2.28, -0.36, -0.07], [0.25, 2.27, -0.44], [0.1, 0.33, 2.37]]}, {"site": "P1", "mean": -2.09, "tensor": [[-1.82, 0.04, 0.12], [-0.24, -2.19, 0.31], [0.01, 0.25, -2.25]]}, {"site": "P2", "mean": -2.14, "tensor": [[-2.24, 0.05, -0.08], [0.15, -2.07, -0.12], [-0.02, -0.04, -2.12]]}]}, "measured": ["Measured on MgSiP2 (I-42d): electronic permittivity 7.423 (single crystal, in the basal plane, ellipsometry)."], "ground_state": {"method": "r²SCAN", "program": "dft", "energy_above_hull_meV_per_atom": 0, "magnetic_order": "none"}, "run_times": {"this_property": ["HSE06 single point (16 atoms, 3×3×3 k-mesh): 20 s on 16 vCPUs (AMD EPYC).", "HSE06 DFPT permittivity and Born charges with their ground state (16 atoms, 3×3×3 k-mesh, 4×4×4 k-mesh for the field's response in a reduced basis, 384-point k-mesh for the sum of the electric susceptibility, 2×2×2 k-mesh for the exact exchange in that response): 33 min on 32 vCPUs (AMD EPYC).", "Together these used 18 vCPU-hours."]}}